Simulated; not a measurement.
{"formula": "LaY7O12", "space_group": "I2_12_12_1", "property": "surface energy and band edges", "of": {"face": "(1 0 1)", "terminations": ["LaO2, with Y2O2 at 0.17 Å beneath it as cut", "O, with YO at 0.13 Å, Y2O2 at 0.35 Å, YO at 0.57 Å, O at 0.68 Å and Y at 1.95 Å beneath it as cut"]}, "method": {"name": "r²SCAN on a slab, with HSE06 for the band edges that are marked so", "program": "dft", "known_error": "In our tests on ten faces, ionisation energies were on average 0.4 eV off in HSE06 and 0.8 in r²SCAN, and up to 1.1 and 1.7 too low (MgO), and seven faces' affinities 0.3 and 0.4 eV off on average, and up to 0.9 and 1.2; the surface energy is untested."}, "notes": ["The band edges are the crystal's own, and leave out the face's states in the gap, which either side may hold.", "The cut breaks 11.1 Y–O (2.26 to 2.37 Å) and 3.7 La–O (2.35 to 2.43 Å) bonds per nm², for the two new faces together.", "The slab's two sides differ, so its energy and stress are their means, and any pair of numbers is in the order of the terminations.", "The slab is bare and stoichiometric. A learned potential (PET-OMat) chose its cut and starting positions, from which r²SCAN relaxed it, with its middle held. A reconstruction may have been missed.", "The remaining notes are on the crystal's structure and ground state.", "The gap in r²SCAN is typically 20 to 30% too narrow, by our tests."], "caution": "Some of these results are doubtful; see the notes after them.", "structure": {"cell": {"a": 10.697, "b": 10.707, "c": 10.721}, "sites": [["La", "4c", 0, 0.25, 0.2214], ["Y", "4a", 0.2852, 0, 0.25], ["Y", "4a", 0.7786, 0, 0.25], ["Y", "4b", 0.25, 0.214, 0], ["Y", "4b", 0.25, 0.7178, 0], ["Y", "4c", 0, 0.25, 0.7172], ["Y", "8d", 0.0025, 0.4989, 0.9955], ["O", "8d", 0.0977, 0.141, 0.869], ["O", "8d", 0.104, 0.3658, 0.3765], ["O", "8d", 0.1289, 0.4001, 0.6432], ["O", "8d", 0.1335, 0.0897, 0.134], ["O", "8d", 0.1394, 0.1305, 0.5988], ["O", "8d", 0.146, 0.3711, 0.0971]], "relaxed_in": "r²SCAN", "starting_structure": "a guess, made by putting other elements into another crystal's structure, and relaxing or resizing it with learned potentials", "slab": {"atoms": 120, "thickness_A": 22.7, "surface_cell": {"a": 9.27, "b": 9.27, "gamma": 70.5}}}, "values": {"mean_surface_energy_J_per_m2": 1.21, "ionisation_energy_eV": [4.46, 5.12], "electron_affinity_eV": [0.15, 0.81], "ionisation_energy_hse06_eV": [5.12, 5.8], "electron_affinity_hse06_eV": [-0.2, 0.48], "filled_surface_states_above_valence_top_eV": 0.21, "empty_surface_states_below_conduction_bottom_eV": 0.77, "mean_tensile_surface_stress_averaged_over_directions_N_per_m": 0.6, "outer_atoms_move_out_from_slab_middle_A": [{"La": 0.0, "O": -0.06}, {"O": -0.1}]}, "ground_state": {"method": "r²SCAN", "program": "dft", "energy_above_hull_meV_per_atom": 13, "magnetic_order": "none"}, "notes_on_the_results": {"notes": ["The lowest of the face's empty states lies only 0.92 eV under the lower of the two vacuum levels. If it's on that side, it may reach well outside the face."]}, "run_times": {"this_property": ["The learned potential PET-OMat, first guess at the structure, which DFT may not use (40 atoms): 8 s on 4 vCPUs (Intel Xeon).", "The learned potential PET-OMat, screening and relaxations of candidate slabs, 4 runs: from 71 s (at most 128 atoms, 1 face) to 10 min (at most 128 atoms, 11 faces) on 16 vCPUs, summing to 18 min.", "r²SCAN single point, 18 runs: from 21 s (40 atoms, 36 k-points) to 5.1 min (240 atoms, 4 k-points, cell with vacuum) on 16 vCPUs (AMD EPYC), summing to 29 min.", "r²SCAN single point (40 atoms, 32 k-points): 55 s on 4 vCPUs (AMD EPYC).", "r²SCAN relaxation in a fixed cell, 8 runs (4 k-points, cell with vacuum): from 50 s (80 atoms, 5 steps) to 5.9 min (240 atoms, 5 steps) on 16 vCPUs (AMD EPYC), summing to 16 min.", "r²SCAN single point with band energies, 4 runs (bands at 14 k-points, cell with vacuum): from 3.5 min (120 atoms, 9 k-points) to 16 min (240 atoms, 4 k-points) on 16 vCPUs (AMD EPYC), summing to 27 min.", "r²SCAN single point with band energies, 2 runs (40 atoms, bands at 1 k-point): 23 s (2×2×2 k-mesh) and 34 s (16 k-points) on 4 vCPUs (AMD EPYC).", "HSE06 single point (40 atoms, 2×2×2 k-mesh): 24 s on 16 vCPUs (AMD EPYC).", "HSE06 single point (160 atoms, 1 k-point, cell with vacuum): 18 min on 16 vCPUs (AMD EPYC).", "HSE06 single point, 3 runs (80 atoms, 4 k-points, cell with vacuum): 37 to 46 min each on 32 vCPUs (AMD EPYC), summing to 2.1 h.", "Together these used 98 vCPU-hours.", "These runs were for 4 cuts of its faces together."]}}